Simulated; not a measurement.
{"formula": "Sc2O", "space_group": "P-3m1", "property": "relaxed structure and formation energy", "method": {"name": "r²SCAN", "program": "dft", "known_error": "On oxides and halides in our tests, it missed measured formation enthalpies by 0.07 eV per atom and volumes by 1% on average. Its competing phases and elements may have used any of our builds. Put on one zero, their energies agreed within 0.13 meV per atom in nine of ten, but about one magnetic run in fifty ended in another state."}, "notes": ["A learned potential took the relaxation's first steps, and DFT finished it. No distortion of lower symmetry was looked for, except any that an order of spins or orbitals brings, so the crystal may be unstable against one.", "The hull is built from a list of measured and predicted phases of these elements, in the same method. Most of those were relaxed by a learned potential and then loosely by DFT, which in a few left the potential's cell as it was.", "In our tests the cohesive energies of 22 transition metals missed by 0.4 eV per atom on average, and a compound carries its elements' errors in proportion.", "The states at the Fermi level are averaged over about 0.1 eV.", "The formation energy is relative to hcp Sc (ferromagnetic in r²SCAN, unlike the real metal; the moments lower that metal by about 40 meV per Sc atom) and O₂ molecules.", "Without a U, r²SCAN can turn an insulating oxide or halide with moments into a metal.", "r²SCAN can give a metal moments that are too large, or that the real one lacks, and can choose the wrong order."], "structure": {"cell": {"a": 3.179, "c": 5.276}, "sites": [["Sc", "2d", "1/3", "2/3", 0.2469], ["O", "1a", 0, 0, 0]], "relaxed_in": "r²SCAN", "before_relaxation": {"source": "a calculated one from the Alexandria database", "space_group": "P-3m1", "cell": {"a": 3.237, "c": 5.216}, "sites": [["Sc", "2d", "1/3", "2/3", 0.2394], ["O", "1a", 0, 0, 0]]}}, "values": {"formation_energy_eV_per_atom": -2.113, "energy_above_hull_meV_per_atom": 30, "cohesive_energy_eV_per_atom": 5.75, "band_gap_eV": 0.0, "states_at_fermi_level_per_eV_per_atom": 0.41, "unenhanced_sommerfeld_coefficient_mJ_per_K2_per_mol_of_atoms": 0.96, "density_g_per_cm3": 3.81, "volume_Å3_per_atom": 15.4, "magnetic_order": "antiferromagnetic", "kind_of_order_is_decided_in_this_method": true, "net_moment_μB_per_formula_unit": 0.0, "dimensions_of_bonding": 3, "is_polar": false, "nearest_neighbours_Å": {"Sc–O": 2.25}, "neighbours": {"Sc": "3 O at 2.25 Å and 12 Sc (6 at 3.18, 3 at 3.19 and 3 at 3.24 Å)", "O": "6 Sc at 2.25 Å [OSc₆ octahedron]"}, "lowest_mixture_of_other_formulas": [{"formula": "Sc2O3", "space_group": "Ia-3", "share_of_atoms": 0.556, "formation_energy_eV_per_atom": -3.857, "structure_is_from": "the Materials Project"}, {"formula": "Sc", "share_of_atoms": 0.444}], "energy_above_that_mixture_meV_per_atom": 30}, "notes_on_the_results": {"notes": ["Through its 3 O, Sc shares edges with 3 Sc, and corners with 9 Sc (Sc–O–Sc 90 to 180°).", "Another structure of this formula, one from OQMD in space group I4_1/amd, lies 30 meV per atom below the crystal. That structure has a formation energy of −2.143 eV per atom and 15.5 Å³ per atom, and is listed with 6 atoms in its primitive cell. On its own mesh of k-points, that structure's gap is zero in r²SCAN."]}, "run_times": {"relaxation_and_ground_state": ["The learned potential PET-MAD, first guess at the structure, which DFT may not use (3 atoms): 11 s on 4 vCPUs (AMD EPYC).", "r²SCAN single point, 14 runs: from 3 s (3 atoms, 847 k-points, light settings) to 13 s (6 atoms, 486 k-points, spin-polarised, light settings) on 4 vCPUs (AMD EPYC), summing to 90 s.", "r²SCAN single point, 2 runs (6 atoms, 576 k-points, spin-polarised, light settings): 7 to 8 s each on 16 vCPUs (AMD EPYC).", "r²SCAN relaxation, 3 runs (3 atoms, 972 k-points): from 9 s (8 steps) to 18 s (spin-polarised, 8 steps) on 4 vCPUs (AMD EPYC), summing to 41 s.", "r²SCAN relaxation, 4 runs: from 7 s (6 atoms, 576 k-points, spin-polarised, 5 steps) to 34 s (3 atoms, 5,616 k-points, spin-polarised, 12 steps) on 16 vCPUs (AMD EPYC), summing to 60 s.", "r²SCAN single point with band energies (6 atoms, 1,215 k-points, bands at 303 k-points, spin-polarised): 11 s on 16 vCPUs (AMD EPYC).", "Together these used 32 vCPU-minutes."]}}